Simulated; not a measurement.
{"formula": "Cs2SrHgF6", "space_group": "Fm-3m", "property": "refractive index and optical absorption", "method": {"name": "r²SCAN by independent particles, moved to HSE06's gap, without excitons, local fields, phonons or spin–orbit coupling", "program": "dft", "known_error": "In our tests on 54 crystals with direct gaps over 1.2 eV, it missed the refractive index measured below the gap by 3% on average, while Abbe numbers were about a quarter too high, and absorption near the edge was often only half the measured."}, "notes": ["If p, d or f levels of Hg form a band edge, spin–orbit coupling mixes them, which can brighten a weak or forbidden transition, though not one that parity forbids.", "The onsets rest on HSE06's gap, which is too narrow in such halides, and leave out excitons, which lower a real edge and so take back part of that error. In our tests on five, that gap lay from 1.5 eV under the measured edge of absorption to 0.3 above it.", "Coordinates of k are in the reciprocal axes of the conventional cell.", "The remaining notes are on the crystal's structure and ground state.", "The gap of a halide in r²SCAN is typically 25 to 35% too narrow, by our tests.", "With spin–orbit coupling a gap in r²SCAN is usually too narrow, so it needn't be nearer the real one than the gap without."], "caution": "Some of these results are doubtful; see the notes after them.", "structure": {"cell": {"a": 9.346}, "sites": [["Cs", "8c", 0.25, 0.25, 0.25], ["Sr", "4a", 0, 0, 0], ["Hg", "4b", 0.5, 0.5, 0.5], ["F", "24e", 0.2539, 0, 0]], "relaxed_in": "r²SCAN", "starting_structure": "a calculated one from the Alexandria database"}, "values": {"refractive_index_at_long_wavelengths": 1.54, "electronic_permittivity": 2.37, "refractive_index_at_589_nm": 1.55, "abbe_number": 65, "onset_of_direct_absorption_at_1_per_μm_eV": 5.77, "onset_above_band_gap_eV": 0.46, "onset_of_direct_absorption_at_10_per_μm_eV": 7.18, "direct_absorption_at_589_nm_per_μm": 0, "efficiency_of_an_ideal_solar_cell_0.5_μm_thick_by_direct_absorption_percent": 0.0}, "ground_state": {"method": "r²SCAN", "program": "dft", "energy_above_hull_meV_per_atom": 25, "magnetic_order": "none"}, "notes_on_the_results": {"notes": ["Every transition is moved up by 1.36 eV, which makes the least direct gap 5.76 eV, as in HSE06. The band gap in HSE06 is 5.31 eV, and without phonons nothing is absorbed between the two.", "The transition across r²SCAN's least direct gap, at a point near k = (0.19, 0, 0), is weak: its Kane energy 2|p|²/m is 0.09 eV, as a mean over polarisations. The first transition at that point whose mean Kane energy is 1 eV or more lies 1.19 eV higher.", "Up to 13 eV, the mean ε₂, smoothed by 0.1 eV, has peaks of 0.31 at 6.2 eV, 1.5 at 7.5 eV, 1.5 at 8.3 eV and 2.2 at 11.9 eV.", "Spin–orbit coupling, which is left out, narrows the least direct gap by 0.13 eV, and may move the onsets by as much."]}, "run_times": {"this_property": ["HSE06 single point with band energies (10 atoms, 3×3×3 k-mesh, bands at 5 k-points): 12 s on 16 vCPUs (Intel Xeon).", "r²SCAN single point with independent-particle optics (10 atoms, 5×5×5 k-mesh, 90 bands, k·p interpolation between the k-points): 37 s on 4 vCPUs (Intel Xeon).", "r²SCAN single point with independent-particle optics (10 atoms, 5×5×5 k-mesh, 1 k-point for the optics, 27 empty bands): 12 s on 4 vCPUs (Intel Xeon).", "Together these used 6.5 vCPU-minutes."]}}